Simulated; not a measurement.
{"formula": "RbCuO", "space_group": "I4/mmm", "property": "relaxed structure and formation energy", "method": {"name": "r²SCAN", "program": "dft", "known_error": "On oxides and halides in our tests, it missed measured formation enthalpies by 0.07 eV per atom and volumes by 1% on average. Its competing phases and elements may have used any of our builds. Put on one zero, their energies agreed within 0.13 meV per atom in nine of ten, but about one magnetic run in fifty ended in another state."}, "notes": ["The hull is built from a list of measured and predicted phases of these elements, in the same method. Most of those were relaxed by a learned potential and then loosely by DFT, which in a few left the potential's cell as it was.", "In our tests the cohesive energies of 22 transition metals missed by 0.4 eV per atom on average, and a compound carries its elements' errors in proportion.", "The formation energy is relative to bcc Rb, fcc Cu and O₂ molecules.", "r²SCAN binds monovalent Cu in oxides too weakly against divalent Cu and the metal, by about 0.1 eV for each Cu atom in our test against measurement. So it makes Cu₂O unstable against CuO and Cu, though the real one is stable.", "r²SCAN puts Cu's and Ag's filled d levels too high, so such a compound's gap is typically 0.8 to 1.5 eV too narrow, and can close."], "structure": {"cell": {"a": 9.477, "c": 5.822}, "sites": [["Rb", "8i", 0.3047, 0, 0], ["Cu", "8h", 0.3645, 0.3645, 0], ["O", "8j", 0.2286, 0.5, 0]], "relaxed_in": "r²SCAN", "before_relaxation": {"source": "a calculated one from the Materials Project", "space_group": "I-4m2", "cell": {"a": 9.645, "c": 5.916}, "sites": [["Rb", "8i", 0.3064, 0, 0.0023], ["Cu", "8g", 0.3647, 0.3647, 0], ["O", "8i", 0.2699, 0, 0.4906]]}}, "values": {"formation_energy_eV_per_atom": -1.06, "energy_above_hull_meV_per_atom": 0, "cohesive_energy_eV_per_atom": 3.55, "band_gap_eV": 1.49, "gap_is_direct": false, "least_direct_gap_eV": 1.52, "density_g_per_cm3": 4.19, "volume_Å3_per_atom": 21.79, "magnetic_order": "none", "dimensions_of_bonding": 3, "is_polar": false, "nearest_neighbours_Å": {"Cu–O": 1.82, "Rb–O": 2.85}, "neighbours": {"Rb": "4 O (2 at 2.85 and 2 at 2.93 Å) [RbO₄, with angles of 94, 99 and 168°]", "Cu": "2 O at 1.82 Å (180° apart) and 2 Cu at 2.57 Å", "O": "2 Cu at 1.82 Å (90° apart) and 4 Rb (2 at 2.85 and 2 at 2.93 Å) [OCu₂Rb₄ octahedron, angles 81 to 95°]"}, "shortest_distances_of_other_pairs_Å": {"Rb–Cu": 3.5, "Rb–Rb": 3.7}, "lowest_mixture_of_other_formulas": [{"formula": "Rb3Cu5O4", "space_group": "P2_1/c", "share_of_atoms": 0.667, "formation_energy_eV_per_atom": -0.938, "structure_is_from": "the Materials Project"}, {"formula": "Rb3CuO2", "space_group": "P2_1/c", "share_of_atoms": 0.333, "formation_energy_eV_per_atom": -1.137, "structure_is_from": "the Materials Project"}], "energy_above_that_mixture_meV_per_atom": -56}, "measured": ["Measured at an unlisted temperature: a = 9.541 Å and c = 5.812 Å (Fischer et al., Zeitschrift für anorganische und allgemeine Chemie 585, 75, 1990; COD 1536955). The relaxed volume is 1.2% smaller. In the measured cell, the relaxed fractional coordinates put every atom within 0.03 Å of its measured place.", "Measured: volume 22.04 Å³/atom (diffraction)."], "notes_on_the_results": {"notes": ["DFT reaches this structure both by itself and after a learned potential has taken the relaxation's first steps. No distortion of lower symmetry was looked for, except any that an order of spins or orbitals brings, so the crystal may be unstable against one.", "The crystal's relaxation began in space group I-4m2 with 12 atoms in the primitive cell, and ended within 0.03 Å of the higher symmetry of space group I4/mmm.", "Another structure of this formula, one built by analogy with a form of CsCuO, in space group Cmcm, lies 6 meV per atom above the crystal.", "The relaxed crystal is itself among the listed phases, one from the Materials Project, and the Materials Project or the COD lists a sample in its space group.", "No moments survive from a start with parallel spins.", "The band gap is indirect, from the zone-boundary point k = (1, 0, 0) to Γ. The least direct gap lies at Γ. Here k is in the reciprocal axes of the conventional cell."]}, "run_times": {"relaxation_and_ground_state": ["The learned potential PET-MAD, first guess at the structure, which DFT may not use (12 atoms): 17 s on 4 vCPUs (Intel Xeon).", "r²SCAN single point, 2 runs (12 atoms, 32 k-points, spin-polarised): 12 to 13 s each on 4 vCPUs (AMD EPYC).", "r²SCAN relaxation, 2 runs (12 atoms): 14 s (32 k-points, 5 steps) and 14 s (24 k-points, 4 steps) on 4 vCPUs (AMD EPYC).", "r²SCAN relaxation (12 atoms, 160 k-points, 2 steps): 8 s on 16 vCPUs (AMD EPYC).", "r²SCAN single point with band energies, 2 runs (12 atoms, 32 k-points): 12 s (bands at 11 k-points) and 22 s (bands at 40 k-points) on 4 vCPUs (AMD EPYC).", "Together these used 9.1 vCPU-minutes."]}}